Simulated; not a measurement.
{"formula": "TlCl", "space_group": "Pm-3m", "property": "the optical frequencies, with the atoms that move in each", "method": {"name": "lattice dynamics at Γ, starting from the crystal as relaxed in revTPSS", "program": "VASP 6.6.1", "run_in": "revTPSS", "as_run": ["VASP calculated the vibrations at Γ from displacements in revTPSS, for the relaxed crystal."], "in_general": "The harmonic frequencies at the zone centre of the primitive cell are calculated in the ground state's own method and magnetic order, for a metal or an insulator. They leave out the longitudinal shift, anharmonicity and the rest of the zone, so they can't show that a crystal is stable. Against 15 or more crystals' measurements, r²SCAN's and HSE06's highest frequency was typically 2 or 3% off, more if soft. Our DFT code gives the force constants, or VASP the forces on displaced atoms, from which our own scripts take them. The scripts impose the crystal's symmetry and the acoustic sum rule, and find the modes."}, "notes": ["VASP calculated the vibrations at Γ from displacements in revTPSS, for the relaxed crystal."], "values": {"lowest_optical_vibration_at_Γ_in_cm⁻¹": 60, "highest_vibration_at_Γ_without_the_longitudinal_shift_in_cm⁻¹": 60}, "structure": {"cell": {"a": 3.81}, "sites": [["Tl", "1a", 0, 0, 0], ["Cl", "1b", 0.5, 0.5, 0.5]], "relaxed_in": "revTPSS", "starting_structure": "a measured one from the Crystallography Open Database"}, "notes_on_the_results": {"notes": ["Optical vibrations at Γ in cm⁻¹: 60 (×3). Its kinetic energy is 85% Cl and 15% Tl. In a polar crystal these are the transverse frequencies.", "Each element's frequency in cm⁻¹, if one of its atoms moved in every primitive cell, all in step, with the other atoms held, as a root mean square over sites and directions: Tl 23 and Cl 55. That leaves out the forces between an atom and its own copies, the nearest 3.8 Å away, so an atom that moved alone could be far faster. The root mean square of all the frequencies at Γ, with the three acoustic ones as zero, is 42 cm⁻¹."]}, "run_times": {"this_calculation": ["VASP, revTPSS forces in one displaced cell for Γ phonons, 2 runs (2 atoms, 256 k-points): 31 to 76 s each on 16 vCPUs (AMD EPYC)."]}}